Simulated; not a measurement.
{"property": "adsorption energy", "adsorbate": "N2H4", "adsorbate_name": "hydrazine", "adsorbate_formula": "H4N2", "surface": "bare Ir(111)", "series": ["Adsorption of N2H4 on the close-packed faces of bare metals, changing the metal"], "definition": "The energy of the slab with one adsorbate, less those of the relaxed clean slab and the free adsorbate, so that a negative one means binding. It has no zero-point, thermal or spin–orbit term.", "method": "Plane-wave PAW DFT, with a dipole correction and Gaussian smearing of 0.2 eV, extrapolated to none. r²SCAN+rVV10 relaxed the slabs at a cutoff of 570 eV with a shifted 2×2 mesh, and their energies are single points with a shifted 3×3 mesh. rev-vdW-DF2, vdW-DF2 and RPBE each relaxed the lowest structure and its references again, with no search of its own (so a looser form may be lower in it) and with the slab scaled to its own lattice, at 510 eV (570 for vdW-DF2). The free adsorbate is in a box, at Γ with 0.01 eV of smearing. The DFT code's cutoffs are the middle of a smooth edge, and its single points have its search for lower electronic states. The slab's runs have no spin.", "slab": "The slab was cut from the bulk crystal, with 4 atomic layers. The lowest 2 are held at the bulk's places. Its cell has 64 Ir, and one adsorbate on one side, which is 0.98 per nm².", "search": "The learned potential PET-MAD with D3 and another learned potential proposed poses from 208 starts and 48 further moves. DFT took a few steps in 7 trials, and went on to relax 2. The search was for the whole molecule, and didn't look for its reactions, whose products may lie much lower. Starts were put in contact, so a barrier may lie between the gas and a structure here.", "known_errors": "Against 16 measured energies of NH₃ and small organic molecules on Cu, Ag, Au and Pt, r²SCAN+rVV10 failed our check. It missed them by 0.22 eV on average (31% of their mean), always binding too strongly, and changes between like cases by 0.22 eV (42%). The other methods' errors in the energies were 11% in rev-vdW-DF2, 34% in vdW-DF2 and 55% in RPBE (4 cases). Against the RPA on its own structures, on Cu, Ru, Mo and TiN, r²SCAN+rVV10 bound molecules more strongly by 0.42 eV on average (44%, in 38 cases), and atoms and radicals by 0.45 eV (12%, in 17). rev-vdW-DF2 did so by 21% and 13%. In 70 random cases, two searches that were at least as thorough as this one differed by over 0.05 eV in five (by up to 1.2 eV, or about 50%), and in a sixth only one of them found a minimum with the molecule whole. So a lower structure is missed in a few per cent or more. In 25 cases, 1.3 to 2 times the area moved the energy by 0.02 eV on average (1%), and 0.19 at most. On ten metallic faces two more held layers moved CO's and O's energies by 0.06 eV on average (2%), and by 0.13 at most. ", "adsorption_energy_eV": {"r²SCAN+rVV10": -1.86, "rev-vdW-DF2": -1.64}, "log10_of_the_desorption_rate_per_s": {"about": "Only an estimate, which takes the binding energy for the barrier. Its prefactor of 1e15 per second is assumed, and could be off by two or three powers of ten. Each 0.1 eV of error in the energy is about another, and r²SCAN+rVV10 mostly binds too strongly, so the true rate is probably higher, and may lie outside the range. A reaction may come first.", "150 °C": {"r²SCAN+rVV10": -7, "range_over_the_functionals": [-7, 6]}, "300 °C": {"r²SCAN+rVV10": -1, "range_over_the_functionals": [-1, 9]}}, "in_r²SCAN+rVV10": {"geometry": {"about": "A bond here is a distance within 0.4 Å of the sum of two covalent radii, or 0.3 Å with H.", "binding": "2 of its N are each bonded to 1 Ir of the surface.", "bonds_to_the_surface": {"adsorbate N (which had bonds to 2 H and 1 N) to surface Ir": {"ang": [2.14, 2.14], "bond_index_ICOBI": [0.36, 0.36]}}, "height_of_its_lowest_N_over_the_outermost_Ir_ang": 2.1, "its_most_changed_bonds_free_and_adsorbed_ang": {"N–N": [[1.434, 1.478]], "N–H": [[1.011, 1.019], [1.011, 1.019], [1.015, 1.019], [1.015, 1.019]]}, "largest_move_in_the_slab_but_for_H_ang": {"Ir": 0.06}, "shortest_distance_to_its_periodic_images_ang": 8.35}, "parts_of_the_energy_eV": {"straining_the_slab": 0.1, "straining_the_adsorbate": 0.44, "joining_the_two_in_those_shapes": -2.4}, "rVV10's_term_within_the_whole_eV": -0.36, "bader_charges_e": {"net_on_the_adsorbate's_atoms": 0.31, "at_its_closest_bonds_before_and_after": {"adsorbate N (which had bonds to 2 H and 1 N)": [-0.69, -0.7], "surface Ir": [-0.07, 0.09]}}, "dipole_of_the_free_adsorbate_debye": 1.91, "work_function_clean_and_covered_eV": [5.63, 3.93], "d_band_centre_of_the_clean_site_from_the_fermi_level_eV": {"Ir": -2.32}, "vibrations": {"about": "Harmonic and unscaled. The slab is fixed. Modes against the surface are rough, and those under 100 cm⁻¹ aren't listed.", "free_per_cm": [3555, 3549, 3451, 3439, 1686, 1671, 1332, 1302, 1119, 990, 799, 427], "adsorbed_per_cm": [3494, 3484, 3392, 3378, 1584, 1564, 1375, 1137, 1123, 1111, 840, 576, 571, 489, 355, 204, 137], "change_of_zero_point_energy_on_adsorption_eV": 0.1}, "other_relaxed_structures": [{"binding": "1 of its N is bonded to 1 Ir of the surface.", "closest_bonds": ["adsorbate N (which had bonds to 2 H and 1 N) to surface Ir, 2.13 Å"], "energy_from_the_same_zero_eV": -1.76}], "structure": {"about": "In Å, from the slab's nearest atom, with z along the outward normal.", "cell_ang": [[10.844, 0.0, 0.0], [-5.422, 9.391, 0.0], [0.0, 0.0, 24.0]], "adsorbate": ["N -1.05 -1.81 2.05", "N -0.33 -0.52 2.05", "H -0.48 -2.51 2.52", "H -1.94 -1.69 2.54", "H 0.56 -0.63 2.55", "H -0.90 0.19 2.51"], "nearest_atoms_of_the_slab": ["Ir 0.00 0.00 0.00", "Ir -1.35 -2.34 0.00", "Ir -2.76 0.03 -0.07", "Ir 1.41 -2.37 -0.08", "Ir -1.36 2.37 -0.05", "Ir 0.01 -4.70 -0.06", "Ir -4.08 -2.35 -0.05", "Ir 2.73 0.00 -0.06", "Ir 1.36 2.36 -0.06", "Ir -2.72 -4.70 -0.06"]}}, "as_the_other_functionals_relaxed_it": {"rev-vdW-DF2": {"lattice_longer_by_percent": 0.6, "bond_from_its_N_to_Ir_ang": 2.15}, "vdW-DF2": {"lattice_longer_by_percent": 4.0, "bond_from_its_N_to_Ir_ang": 2.25}, "RPBE": {"lattice_longer_by_percent": 1.4, "bond_from_its_N_to_Ir_ang": 2.19}}, "orbital_levels_from_the_vacuum_eV": {"about": "An empty level within 1.2 eV of the vacuum is left out.", "r²SCAN+rVV10": {"free_adsorbate": {"highest_filled": -6.03}}}, "runs_below": "They are those on the slab with its adsorbate, and any that ran out of memory. The references' had like inputs, and are left out with their warnings. The first steps were stopped after six on purpose, which the DFT code can call a failure.", "run_times": ["relaxations with a learned potential, and not DFT (70 atoms): 15 s on one shared H100.", "search for poses with the learned potential PET-MAD-S 1.6.0 and D3 (70 atoms): 783 s on 16 vCPUs (AMD EPYC).", "r²SCAN+rVV10 first steps from several poses in the DFT code, 2 runs (70 atoms): 547 to 651 s each on 8 vCPUs (AMD EPYC).", "r²SCAN+rVV10 relaxation (70 atoms): 90 s on 8 vCPUs (AMD EPYC).", "r²SCAN+rVV10 forces at displaced structures, for vibrations, in the DFT code (70 atoms): 2,267 s on 8 vCPUs (AMD EPYC).", "r²SCAN+rVV10 single point, 2 runs (70 atoms): 333 to 606 s each on 8 vCPUs (AMD EPYC).", "rev-vdW-DF2 relaxation (70 atoms): 312 s on 8 vCPUs (AMD EPYC).", "rev-vdW-DF2 single point (70 atoms): 111 s on 8 vCPUs (AMD EPYC).", "vdW-DF2 relaxation (70 atoms): 251 s on 8 vCPUs (AMD EPYC).", "vdW-DF2 single point (70 atoms): 116 s on 8 vCPUs (AMD EPYC).", "RPBE relaxation (70 atoms): 111 s on 8 vCPUs (AMD EPYC).", "RPBE single point (70 atoms): 121 s on 8 vCPUs (AMD EPYC)."]}